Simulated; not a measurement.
{"formula": "KLa5V2O13", "space_group": "C2/m", "property": "electric field gradients and quadrupole couplings", "method": {"name": "r²SCAN", "program": "dft", "known_error": "In our tests on 74 crystals, 83 quadrupole couplings of various elements lay typically 10% from the measured ones, and within 25% four times in five, though small ones can be far off."}, "notes": ["The gradients are for atoms at rest. Vzz is the tensor's principal value of largest size. A coupling is the size of eQVzz/h, for the isotope's tabulated quadrupole moment Q (Stone, IAEA, INDC(NDS)-0833, 2021). A site's number counts its element's sites in the structure's order.", "The remaining notes are on the crystal's structure and ground state.", "In a chromate or an alkali metal's vanadate, the gap in r²SCAN can be too wide, as four were by 15 to 23% in our tests."], "caution": "Some of these results are doubtful; see the notes after them.", "values": {"sites": {"K": {"Vzz_1e21_V_per_m2": 3.16, "asymmetry": 0.49, "isotope": "39K", "quadrupole_coupling_size_MHz": 4.6, "highest_NQR_line_MHz": 2.39}, "La1": {"Vzz_1e21_V_per_m2": 6.9, "asymmetry": 0.2, "isotope": "139La", "quadrupole_coupling_size_MHz": 34.4, "highest_NQR_line_MHz": 7.33}, "La2": {"Vzz_1e21_V_per_m2": 8.46, "asymmetry": 0.05, "isotope": "139La", "quadrupole_coupling_size_MHz": 42.1, "highest_NQR_line_MHz": 9.02}, "La3": {"Vzz_1e21_V_per_m2": 7.55, "asymmetry": 0.65, "isotope": "139La", "quadrupole_coupling_size_MHz": 37.6, "highest_NQR_line_MHz": 7.7}, "La4": {"Vzz_1e21_V_per_m2": -11.5, "asymmetry": 0.76, "isotope": "139La", "quadrupole_coupling_size_MHz": 57.3, "highest_NQR_line_MHz": 11.5}, "La5": {"Vzz_1e21_V_per_m2": 9.5, "asymmetry": 0.07, "isotope": "139La", "quadrupole_coupling_size_MHz": 47.3, "highest_NQR_line_MHz": 10.1}, "V1": {"Vzz_1e21_V_per_m2": -2.12, "asymmetry": 0.91, "Vzz_axis": "along c", "isotope": "51V", "quadrupole_coupling_size_MHz": 2.67, "highest_NQR_line_MHz": 0.521}, "V2": {"Vzz_1e21_V_per_m2": -1.4, "asymmetry": 0.49, "Vzz_axis": "towards a neighbouring O", "isotope": "51V", "quadrupole_coupling_size_MHz": 1.76, "highest_NQR_line_MHz": 0.368}, "O1": {"Vzz_1e21_V_per_m2": 0.46, "asymmetry": 0.91, "isotope": "17O", "quadrupole_coupling_size_MHz": 0.286, "highest_NQR_line_MHz": 0.077}, "O2": {"Vzz_1e21_V_per_m2": -1.51, "asymmetry": 0.44, "isotope": "17O", "quadrupole_coupling_size_MHz": 0.937, "highest_NQR_line_MHz": 0.271}, "O3": {"Vzz_1e21_V_per_m2": 1.02, "asymmetry": 0.11, "isotope": "17O", "quadrupole_coupling_size_MHz": 0.63, "highest_NQR_line_MHz": 0.189}, "O4": {"Vzz_1e21_V_per_m2": -1.17, "asymmetry": 0.79, "isotope": "17O", "quadrupole_coupling_size_MHz": 0.723, "highest_NQR_line_MHz": 0.198}, "O5": {"Vzz_1e21_V_per_m2": 1.68, "asymmetry": 0.08, "isotope": "17O", "quadrupole_coupling_size_MHz": 1.04, "highest_NQR_line_MHz": 0.312}, "O6": {"Vzz_1e21_V_per_m2": 1.82, "asymmetry": 0.85, "isotope": "17O", "quadrupole_coupling_size_MHz": 1.13, "highest_NQR_line_MHz": 0.306}, "O7": {"Vzz_1e21_V_per_m2": -0.73, "asymmetry": 0.61, "isotope": "17O", "quadrupole_coupling_size_MHz": 0.45, "highest_NQR_line_MHz": 0.127}, "O8": {"Vzz_1e21_V_per_m2": -2.14, "asymmetry": 0.57, "isotope": "17O", "quadrupole_coupling_size_MHz": 1.32, "highest_NQR_line_MHz": 0.375}, "O9": {"Vzz_1e21_V_per_m2": -0.76, "asymmetry": 0.66, "isotope": "17O", "quadrupole_coupling_size_MHz": 0.469, "highest_NQR_line_MHz": 0.131}}}, "structure": {"cell": {"a": 20.199, "b": 5.936, "c": 12.587, "beta": 118.2}, "sites": [["K", "4g", 0, 0.2487, 0], ["La", "4i", 0.0314, 0, 0.6666], ["La", "4i", 0.1908, 0, 0.4119], ["La", "4i", 0.2379, 0, 0.7427], ["La", "4i", 0.3347, 0, 0.1146], ["La", "4i", 0.3915, 0, 0.4433], ["V", "4i", 0.1551, 0, 0.0544], ["V", "4i", 0.4411, 0, 0.7416], ["O", "4h", 0, 0.2434, 0.5], ["O", "4i", 0.0801, 0, 0.9154], ["O", "4i", 0.1276, 0, 0.161], ["O", "4i", 0.3854, 0, 0.8071], ["O", "4i", 0.4668, 0, 0.1496], ["O", "8j", 0.0761, 0.2665, 0.3495], ["O", "8j", 0.1374, 0.2504, 0.7298], ["O", "8j", 0.2111, 0.2333, 0.07], ["O", "8j", 0.2169, 0.2459, 0.5823]], "relaxed_in": "r²SCAN", "starting_structure": "a calculated one from the Materials Project"}, "ground_state": {"method": "r²SCAN", "program": "dft", "energy_above_hull_meV_per_atom": 0, "magnetic_order": "none"}, "notes_on_the_results": {"notes": ["By Löwdin's projections, V1's d orbitals hold 3.33 electrons, and dxy + dx²−y² − (dxz + dyz)/2 − dz² is −0.08, with z along the axis of Vzz; V2's d orbitals hold 3.32 electrons, and dxy + dx²−y² − (dxz + dyz)/2 − dz² is −0.06, with z along the axis of Vzz. These counts move charge from anions to cations, so they compare only between sites with like neighbours, and to about 0.03 electron. A positive imbalance makes Vzz more positive, but uneven p orbitals, which aren't counted, often outweigh it.", "Where the asymmetry is near 1, Vzz's sign and axis say little."]}, "run_times": {"this_property": ["r²SCAN single point with electric field gradients (42 atoms, 60 k-points): 28 s on 16 vCPUs (AMD EPYC).", "r²SCAN single point (42 atoms, 60 k-points): 40 s on 16 vCPUs (AMD EPYC).", "Together these used 18 vCPU-minutes."]}}